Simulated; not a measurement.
{"formula": "YAg2Zn9", "space_group": "R-3m", "property": "relaxed structure and formation energy", "method": {"name": "r²SCAN", "program": "dft", "known_error": "On alloys and other crystals with few anions or none in our tests, it missed measured formation enthalpies by 0.05 eV per atom and volumes by 1.5% on average. Its competing phases and elements may have used any of our builds. Put on one zero, their energies agreed within 0.13 meV per atom in nine of ten, but about one magnetic run in fifty ended in another state."}, "notes": ["A learned potential took the relaxation's first steps, and DFT finished it. No distortion of lower symmetry was looked for, except any that an order of spins or orbitals brings, so the crystal may be unstable against one.", "The hull is built from a list of measured and predicted phases of these elements, in the same method. Most of those were relaxed by a learned potential and then loosely by DFT, which in a few left the potential's cell as it was.", "In our tests the cohesive energies of 22 transition metals missed by 0.4 eV per atom on average, and a compound carries its elements' errors in proportion.", "The states at the Fermi level are averaged over about 0.1 eV.", "A label such as Zn1 counts that element's sites, in the structure's order.", "The formation energy is relative to hcp Y (ferromagnetic in r²SCAN, unlike the real metal; the moments lower that metal by about 40 meV per Y atom), fcc Ag and hcp Zn.", "Our list of phases has no other structure of this formula, so none was compared."], "structure": {"cell": {"a": 5.155, "c": 24.656}, "sites": [["Y", "3a", 0, 0, 0], ["Ag", "6c", 0, 0, 0.1376], ["Zn", "3b", 0, 0, 0.5], ["Zn", "6c", 0, 0, 0.3334], ["Zn", "18h", 0.1641, 0.8359, 0.2472]], "relaxed_in": "r²SCAN", "before_relaxation": {"source": "a calculated one from the Alexandria database", "space_group": "R-3m", "cell": {"a": 5.229, "c": 24.92}, "sites": [["Y", "3a", 0, 0, 0], ["Ag", "6c", 0, 0, 0.1378], ["Zn", "3b", 0, 0, 0.5], ["Zn", "6c", 0, 0, 0.3337], ["Zn", "18h", 0.1638, 0.8362, 0.2472]]}}, "values": {"formation_energy_eV_per_atom": -0.183, "energy_above_hull_meV_per_atom": 46, "cohesive_energy_eV_per_atom": 2.11, "band_gap_eV": 0.0, "states_at_fermi_level_per_eV_per_atom": 0.2, "unenhanced_sommerfeld_coefficient_mJ_per_K2_per_mol_of_atoms": 0.47, "density_g_per_cm3": 7.84, "volume_Å3_per_atom": 15.76, "magnetic_order": "none", "dimensions_of_bonding": 3, "is_polar": false, "nearest_neighbours_Å": {"Zn–Zn": 2.49, "Ag–Zn": 2.87, "Y–Zn": 2.98}, "neighbours": {"Y": "18 Zn (6 at 2.98 and 12 at 3.34 Å) and 2 Ag at 3.39 Å", "Ag": "12 Zn (6 at 2.87, 3 at 3.06 and 3 at 3.07 Å), 3 Ag at 3.30 Å and 1 Y at 3.39 Å", "Zn1": "6 Zn at 2.49 Å and 6 Ag at 3.06 Å [icosahedron]", "Zn2": "9 Zn (3 at 2.58, 3 at 2.61 and 3 at 2.98 Å) and 3 Y at 2.98 Å", "Zn3": "7 Zn at 2.49 to 2.62 Å, 3 Ag (2 at 2.87 and 1 at 3.07 Å) and 2 Y at 3.34 Å [icosahedron]"}, "lowest_mixture_of_other_formulas": [{"formula": "Y2Zn17", "space_group": "R-3m", "share_of_atoms": 0.792, "formation_energy_eV_per_atom": -0.283, "structure_is_from": "the Materials Project"}, {"formula": "Ag2Zn", "space_group": "P-62m", "share_of_atoms": 0.125, "formation_energy_eV_per_atom": -0.038, "structure_is_from": "Alexandria"}, {"formula": "Ag", "share_of_atoms": 0.083}], "energy_above_that_mixture_meV_per_atom": 46}, "notes_on_the_results": {"notes": ["No lower state came from starting with parallel spins."]}, "run_times": {"relaxation_and_ground_state": ["The learned potential PET-MAD, first guess at the structure, which DFT may not use (12 atoms): 10 s on 4 vCPUs (AMD EPYC).", "r²SCAN single point, 5 runs (12 atoms): from 11 s (49 k-points, spin-polarised) to 21 s (500 k-points) on 4 vCPUs (Intel Xeon), summing to 85 s.", "r²SCAN relaxation, 2 runs (12 atoms, 5 steps): 14 s (500 k-points) and 15 s (196 k-points) on 16 vCPUs.", "r²SCAN single point with band energies (12 atoms, 256 k-points, bands at 150 k-points): 11 s on 16 vCPUs (AMD EPYC).", "Together these used 17 vCPU-minutes."]}}